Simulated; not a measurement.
{"formula": "Ac5Nb2O12", "space_group": "C2/m", "property": "relaxed structure and formation energy", "method": {"name": "r²SCAN", "program": "dft", "known_error": "On oxides and halides in our tests, it missed measured formation enthalpies by 0.07 eV per atom and volumes by 1% on average."}, "notes": ["A learned potential took the relaxation's first steps, and DFT finished it. No distortion of lower symmetry was looked for, except any that an order of spins or orbitals brings, so the crystal may be unstable against one.", "The values with spin–orbit coupling rest on a further run, with no atom moved and the spins started along c. All the others leave it out.", "The hull is built from a list of measured and predicted phases of these elements, in the same method. Most of those were relaxed by a learned potential and then loosely by DFT, which in a few left the potential's cell as it was.", "In our tests the cohesive energies of 22 transition metals missed by 0.4 eV per atom on average, and a compound carries its elements' errors in proportion.", "A label such as Ac1 counts that element's sites, in the structure's order.", "The formation energy is relative to fcc Ac, bcc Nb and O₂ molecules.", "Our list of phases has no other structure of this formula, so none was compared.", "Actinium has no stable isotope, so this crystal is radioactive.", "Its gap is called direct or indirect in the zone of the magnetic cell, which is twice as large as the crystal's primitive cell and folds its bands.", "r²SCAN can choose the wrong magnetic order, or give one to a crystal that really has none."], "caution": "Some of these results are doubtful; see the notes after them.", "values": {"formation_energy_eV_per_atom": -3.477, "energy_above_hull_meV_per_atom": 8, "cohesive_energy_eV_per_atom": 6.88, "band_gap_eV": 0.95, "gap_is_direct": false, "least_direct_gap_eV": 1.08, "density_g_per_cm3": 7.77, "volume_Å3_per_atom": 17.01, "magnetic_order": "antiferromagnetic", "kind_of_order_is_decided_in_this_method": true, "net_moment_μB_per_formula_unit": 0.0, "formation_energy_with_spin_orbit_eV_per_atom": -3.474, "band_gap_with_spin_orbit_eV": 0.95, "dimensions_of_bonding": 3, "is_polar": false, "nearest_neighbours_Å": {"Nb–O": 1.96, "Ac–O": 2.51}, "neighbours": {"Ac1": "6 O (4 at 2.53 and 2 at 2.61 Å) [AcO₆ octahedron, angles 76 to 104°]", "Ac2 and Ac3": "7 O at 2.51 to 2.67 Å", "Nb": "6 O (2 at 1.96, 2 at 2.05 and 2 at 2.14 Å) [NbO₆ octahedron, angles 77 to 97°]", "O1": "2 Nb at 2.05 Å (90° apart) and 1 Ac at 2.61 Å", "O2": "2 Nb at 2.14 Å (103° apart) and 2 Ac at 2.54 and 2.55 Å", "O3": "1 Nb at 1.96 Å and 3 Ac (1 at 2.56, 1 at 2.64 and 1 at 2.67 Å)", "O4": "4 Ac (1 at 2.51, 1 at 2.52 and 2 at 2.53 Å)"}, "shortest_distances_of_other_pairs_Å": {"Nb–Nb": 2.89, "Ac–Nb": 3.63, "Ac–Ac": 3.86}, "lowest_mixture_of_other_formulas": [{"formula": "Ac3NbO7", "space_group": "Cmcm", "share_of_atoms": 0.926, "formation_energy_eV_per_atom": -3.528, "structure_is_by_analogy": true}, {"formula": "AcNbO4", "space_group": "I4_1/a", "share_of_atoms": 0.063, "formation_energy_eV_per_atom": -3.424, "structure_is_by_analogy": true}, {"formula": "Nb", "share_of_atoms": 0.011}], "energy_above_that_mixture_meV_per_atom": 8}, "structure": {"cell": {"a": 13.327, "b": 6.254, "c": 8.128, "beta": 107.38}, "sites": [["Ac", "2a", 0, 0, 0], ["Ac", "4i", 0.3087, 0, 0.6666], ["Ac", "4i", 0.3116, 0, 0.1431], ["Nb", "4h", 0, 0.231, 0.5], ["O", "4i", 0.0017, 0, 0.6795], ["O", "4i", 0.4985, 0, 0.6629], ["O", "8j", 0.1535, 0.259, 0.5748], ["O", "8j", 0.1565, 0.2497, 0.0807]], "relaxed_in": "r²SCAN", "before_relaxation": {"source": "a calculated one from the Alexandria database", "space_group": "C2/m", "cell": {"a": 13.385, "b": 6.299, "c": 8.162, "beta": 107.45}, "sites": [["Ac", "2a", 0, 0, 0], ["Ac", "4i", 0.3092, 0, 0.6675], ["Ac", "4i", 0.3109, 0, 0.1427], ["Nb", "4h", 0, 0.231, 0.5], ["O", "4i", 0.0016, 0, 0.6816], ["O", "4i", 0.4986, 0, 0.6657], ["O", "8j", 0.1552, 0.2598, 0.5758], ["O", "8j", 0.1563, 0.2498, 0.0801]]}}, "notes_on_the_results": {"notes": ["Through its 6 O, Ac1 shares edges with 2 Ac, and corners with 8 Ac (Ac–O–Ac 120 to 122°) and 4 Nb. Through its 7 O, Ac2 shares edges with 6 Ac and 2 Nb, and corners with 3 Ac and 2 Nb. Through its 7 O, Ac3 shares edges with 7 Ac and 2 Nb, and corners with 3 Ac. Through its 6 O, Nb shares edges with 4 Ac and 2 Nb, and corners with 4 Ac.", "Where a spin is spread over several atoms, as here, the gap in r²SCAN was typically about half of HSE06's in our tests."]}, "run_times": {"relaxation_and_ground_state": ["The learned potential PET-MAD, first guess at the structure, which DFT may not use (19 atoms): 15 s on 4 vCPUs (AMD EPYC).", "r²SCAN single point, 2 runs (19 atoms): 33 s (72 k-points, light settings) and 92 s (36 k-points, spin-polarised) on 4 vCPUs (Intel Xeon).", "r²SCAN single point, 19 runs (spin-polarised): from 27 s (19 atoms, 100 k-points, light settings) to 4.3 min (38 atoms, 72 k-points) on 16 vCPUs, summing to 22 min.", "r²SCAN relaxation, 2 runs (spin-polarised): 2.9 min (38 atoms, 18 k-points, 6 steps) and 3.7 min (19 atoms, 72 k-points, 10 steps) on 16 vCPUs (Intel Xeon).", "r²SCAN single point with band energies, 3 runs (38 atoms, spin-polarised): from 84 s (24 k-points, bands at 10 k-points) to 7.0 min (72 k-points, bands at 73 k-points) on 16 vCPUs (Intel Xeon), summing to 12 min.", "r²SCAN+SOC single point with band energies (38 atoms, 24 k-points, bands at 10 k-points): 16 min on 16 vCPUs (Intel Xeon).", "Together these used 15 vCPU-hours."]}}